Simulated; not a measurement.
{"formula": "K2Mg2Ge2O7", "space_group": "P-31m", "property": "refractive index and optical absorption", "method": {"name": "r²SCAN by independent particles, moved to HSE06's gap, without excitons, local fields, phonons or spin–orbit coupling", "program": "dft", "known_error": "In our tests on 54 crystals with direct gaps over 1.2 eV, it missed the refractive index measured below the gap by 3% on average, while Abbe numbers were about a quarter too high, and absorption near the edge was often only half the measured."}, "notes": ["The remaining notes are on the crystal's structure and ground state.", "The gap in r²SCAN is typically 20 to 30% too narrow, by our tests."], "values": {"refractive_index_at_long_wavelengths": 1.72, "electronic_permittivity": 2.96, "refractive_index_at_589_nm": 1.74, "refractive_index_at_589_nm_by_polarisation": {"across c": 1.75, "along c": 1.72}, "birefringence_at_long_wavelengths": 0.032, "birefringence_at_589_nm": 0.034, "abbe_number": 52, "onset_of_direct_absorption_at_1_per_μm_eV": 5.48, "onset_above_band_gap_eV": 0.03, "onset_of_direct_absorption_at_10_per_μm_eV": 6.27, "direct_absorption_at_589_nm_per_μm": 0, "efficiency_of_an_ideal_solar_cell_0.5_μm_thick_by_direct_absorption_percent": 0.0}, "structure": {"cell": {"a": 5.198, "c": 6.774}, "sites": [["K", "2c", "1/3", "2/3", 0], ["Mg", "2d", "1/3", "2/3", 0.5], ["Ge", "2e", 0, 0, 0.2673], ["O", "1a", 0, 0, 0], ["O", "6k", 0.3287, 0, 0.3241]], "relaxed_in": "r²SCAN", "starting_structure": "a guess, made by putting other elements into another crystal's structure, and relaxing or resizing it with learned potentials"}, "ground_state": {"method": "r²SCAN", "program": "dft", "energy_above_hull_meV_per_atom": 0, "magnetic_order": "none"}, "notes_on_the_results": {"notes": ["Every transition is moved up by 1.08 eV, which makes the least direct gap 5.45 eV, as in HSE06. That is also its band gap.", "The transition across r²SCAN's least direct gap, at Γ, is allowed: its Kane energy 2|p|²/m is 3.27 eV, as a mean over polarisations (4.9 across c and 0.00 along c). That is summed over the 2 transitions within about 0.03 eV of the lowest.", "Some polarisation reaches 1 per μm at 5.47 eV, and at 5.63 eV all of them do, a spread of 0.16 eV. By axis, it is first reached at 5.47 eV across c and 5.63 eV along c.", "Up to 12 eV, the mean ε₂, smoothed by 0.1 eV, has peaks of 2.2 at 8.8 eV and 3.6 at 11.6 eV.", "The onsets share the error of HSE06's gap. In our tests on crystals other than halides to which it gave 4 to 6 eV, HSE06 missed 14 measured band gaps by 0.4 eV on average, nearly always too narrow, and 28 edges of absorption by as much, either way."]}, "run_times": {"this_property": ["HSE06 single point with band energies (13 atoms, 48 k-points, bands at 3 k-points): 8 s on 16 vCPUs (AMD EPYC).", "r²SCAN single point with independent-particle optics (13 atoms, 108 k-points, 91 bands, k·p interpolation between the k-points): 29 s on 4 vCPUs (Intel Xeon).", "r²SCAN single point with independent-particle optics (13 atoms, 108 k-points, 1 k-point for the optics, 22 empty bands): 10 s on 4 vCPUs (Intel Xeon).", "Together these used 4.7 vCPU-minutes."]}}